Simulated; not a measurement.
{"formula": "MgCdGe2As4", "space_group": "I-4", "property": "point defect", "of": {"defect": "Er on Cd's site"}, "method": {"name": "HSE06 supercell at one k-point, with the atoms held where r²SCAN+rVV10 left them after a search in PBEsol, and corrected for its size, with the 4f electrons of Er held in the core, as many as Er³⁺ has", "program": "VASP 6.6.1, with our DFT code for the band gap and the permittivities, and pydefect 0.10.1 for the correction", "known_error": "This sort of defect wasn't checked systematically, but donors' levels deeper than 0.1 eV were 0.3 eV from measured ones on average, and anion vacancies' 0.5 eV; any level at which the 4f shell of Er gains or loses an electron is missing, and so is any charge that needs one."}, "notes": ["Charges from +1 to −3 were calculated, in a supercell of 48 atoms whose images lie 10.9 Å apart. There, at one mean-value k-point, away from Γ, VASP relaxed 22 defect structures with PBEsol, and then, with r²SCAN+rVV10, the best at each charge that the defect held. A relaxation stops, often at its first step in the second functional, once it is predicted to gain under 4 meV more in the first or 8 meV in the second, and that gain is counted. One that runs out of steps may have up to 50 meV left. The size correction (after Kumagai and Oba) uses a static permittivity of 13.7 to 13.9 by axis."], "caution": "Some of these results are doubtful; see the notes after them.", "structure": {"cell": {"a": 5.949, "c": 11.142}, "sites": [["Mg", "2a", 0, 0, 0], ["Cd", "2c", 0, 0.5, 0.25], ["Ge", "2b", 0, 0, 0.5], ["Ge", "2d", 0, 0.5, 0.75], ["As", "8g", 0.2232, 0.2532, 0.6232]], "relaxed_in": "r²SCAN+rVV10", "starting_structure": "a calculated one from the Open Quantum Materials Database"}, "values": {"stable_charges": null, "transition_levels": null}, "ground_state": {"method": "r²SCAN+rVV10", "program": "our DFT code", "energy_above_hull_meV_per_atom": 6, "magnetic_order": "none"}, "notes_on_the_results": {"notes": ["VASP then ran HSE06 on three of the defect's structures and on the perfect cell, with the atoms held. Those are the states that were stable in r²SCAN or might become so, and the hybrid hasn't tested any other charge. The valence-band top is the perfect cell's highest level, moved by r²SCAN's step from its k-point to the true top, and the gap of 1.1 eV is HSE06's by our DFT code.", "Its levels in HSE06 aren't settled, since not every run finished soundly.", "Counting from the valence-band top, the study from r²SCAN+rVV10's energies, in the same gap, has (+1/0) shallow, under 0.01 eV from the conduction-band bottom by a hydrogen-like model.", "These further numbers aren't settled. By HSE06's own states, at 0 and −1, the charge is 0 throughout the gap.", "The remaining notes are on the crystal's structure and ground state.", "At its size, the gap in r²SCAN+rVV10 is typically 20 to 40% too narrow, by our tests, and can be under half the real one."]}, "run_times": {"this_property": ["Our DFT code, r²SCAN single point, 2 runs (8 atoms): 10 s (4×4×4 k-mesh) and 13 s (200 k-points) on 4 vCPUs.", "Our DFT code, r²SCAN single point with band energies, 3 runs (8 atoms): from 9 s (128 k-points, bands at 3 k-points) to 23 s (128 k-points, bands at 97 k-points) on 4 vCPUs, summing to 45 s.", "Our DFT code, HSE06 single point with band energies (8 atoms, 75 k-points, bands at 2 k-points): 60 s on 16 vCPUs (AMD EPYC).", "Our DFT code, r²SCAN DFPT Γ-point phonons, permittivity and Born charges with their ground state (8 atoms, 200 k-points, further k-points of its own for the field's response): 2.7 min on 16 vCPUs (AMD EPYC).", "pydefect, finite-size charge corrections, 27 runs: 2 to 4 s each on 4 vCPUs, summing to 74 s.", "Its runs, timed or not, include those on the perfect crystal, and the semilocal search for the defect's structures."]}}